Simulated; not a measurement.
{"series": "Core levels after adsorption of SiMe3(OMe) on monoclinic HfO₂(-111)", "what_changes": "how the surface is ended", "about": "These values are gathered from the members' own records, and the series may have further members that aren't given here. A pair of members is compared in the methods that have both. The methods disagree on it if two put it in opposite orders, each by more than any stated margin, and it's otherwise too close to tell if one is within that margin. Signs are counted likewise. A percentage is null where the mean size is within the margin. Agreement between methods doesn't show that they're right.", "quantities": [{"quantity": "Si 2p3/2 binding energy from the clean face's vacuum level, in eV", "methods_and_checks": ["Plane-wave PAW DFT in VASP 6.6.1, as the difference of total energies with and without a core hole, corrected on a surface for the hole's periodic images. Each functional takes the same structure, which r²SCAN+rVV10 in our DFT code relaxed, mostly from a learned potential's proposal. Each element's binding energies are tied to one measured line, so the functionals' agreement on their size shows little, and it's their changes between members that test them. The runs have a frozen core, and on our test molecules r²SCAN's 2p shifts of Al, Si, P and S were on average 6 to 7% larger than all-electron PySCF's, by up to 0.6 eV, and some metals' were off by as large a share or more. A small shift whose initial- and final-state parts nearly cancel can be off by a larger one. A member with unlike atoms of an element gives the sort that its note names. Unless the quantity names an element, that atom can be of another element from one member to the next, as the one that binds comes first. Outside metals each face has its own zero, its vacuum level, so a change of binding energy between faces includes that of their potentials, and spectra wouldn't show it as it stands. Members can differ in their site and coverage, and their own records have the known errors."], "members": [{"member": "bare monoclinic HfO₂(-111)", "note": "2p3/2 of Si in SiMe3(OMe), bonded to O and 3 C; its sort is unchecked against measurements", "r²SCAN": 106.81, "HSE06": 106.84, "PBEsol": 106.74}, {"member": "fluorinated monoclinic HfO₂(-111), with 18.3 F per nm²", "note": "2p3/2 of Si in SiMe3(OMe), bonded to O and 3 C; its sort is unchecked against measurements", "r²SCAN": 108.13, "HSE06": 108.22, "PBEsol": 108.02}, {"member": "hydroxylated monoclinic HfO₂(-111), with 2.3 terminal OH and 2.3 bridging OH per nm²", "note": "2p3/2 of Si in SiMe3(OMe), bonded to O and 3 C; its sort is unchecked against measurements", "r²SCAN": 106.56, "HSE06": 106.6, "PBEsol": 106.48}], "agreement": {"margin": 0.1, "all methods": {"on_each_member's_sign": {"agree": 3, "disagree": 0}, "on_each_pair's_order": {"agree": 3, "disagree": 0}}, "HSE06 against r²SCAN": {"on_each_member's_sign": {"agree": 3, "disagree": 0}, "on_each_pair's_order": {"agree": 3, "disagree": 0}, "mean_difference": 0.0533, "mean_absolute_difference_as_percent_of_the_mean_size": 0.0, "mean_absolute_difference_in_changes_between_members_as_percent_of_their_mean_size": 3.8}, "PBEsol against r²SCAN": {"on_each_member's_sign": {"agree": 3, "disagree": 0}, "on_each_pair's_order": {"agree": 3, "disagree": 0}, "mean_difference": -0.0867, "mean_absolute_difference_as_percent_of_the_mean_size": 0.1, "mean_absolute_difference_in_changes_between_members_as_percent_of_their_mean_size": 2.5}}}, {"quantity": "shift from free SiMe3(OMe)'s Si bonded to O and 3 C, in eV", "methods_and_checks": ["Plane-wave PAW DFT in VASP 6.6.1, as the difference of total energies with and without a core hole, corrected on a surface for the hole's periodic images. Each functional takes the same structure, which r²SCAN+rVV10 in our DFT code relaxed, mostly from a learned potential's proposal. Each element's binding energies are tied to one measured line, so the functionals' agreement on their size shows little, and it's their changes between members that test them. The runs have a frozen core, and on our test molecules r²SCAN's 2p shifts of Al, Si, P and S were on average 6 to 7% larger than all-electron PySCF's, by up to 0.6 eV, and some metals' were off by as large a share or more. A small shift whose initial- and final-state parts nearly cancel can be off by a larger one. A member with unlike atoms of an element gives the sort that its note names. Unless the quantity names an element, that atom can be of another element from one member to the next, as the one that binds comes first. Outside metals each face has its own zero, its vacuum level, so a change of binding energy between faces includes that of their potentials, and spectra wouldn't show it as it stands. Members can differ in their site and coverage, and their own records have the known errors."], "members": [{"member": "bare monoclinic HfO₂(-111)", "note": "2p3/2 of Si in SiMe3(OMe), bonded to O and 3 C; counted from free SiMe3(OMe)'s Si bonded to O and 3 C; its sort is unchecked against measurements", "r²SCAN": 0.49, "HSE06": 0.5, "PBEsol": 0.43}, {"member": "fluorinated monoclinic HfO₂(-111), with 18.3 F per nm²", "note": "2p3/2 of Si in SiMe3(OMe), bonded to O and 3 C; counted from free SiMe3(OMe)'s Si bonded to O and 3 C; its sort is unchecked against measurements", "r²SCAN": 1.81, "HSE06": 1.88, "PBEsol": 1.71}, {"member": "hydroxylated monoclinic HfO₂(-111), with 2.3 terminal OH and 2.3 bridging OH per nm²", "note": "2p3/2 of Si in SiMe3(OMe), bonded to O and 3 C; counted from free SiMe3(OMe)'s Si bonded to O and 3 C; its sort is unchecked against measurements", "r²SCAN": 0.24, "HSE06": 0.26, "PBEsol": 0.17}], "agreement": {"margin": 0.1, "all methods": {"on_each_member's_sign": {"agree": 3, "disagree": 0}, "on_each_pair's_order": {"agree": 3, "disagree": 0}}, "HSE06 against r²SCAN": {"on_each_member's_sign": {"agree": 3, "disagree": 0}, "on_each_pair's_order": {"agree": 3, "disagree": 0}, "mean_difference": 0.0333, "mean_absolute_difference_as_percent_of_the_mean_size": 3.9, "mean_absolute_difference_in_changes_between_members_as_percent_of_their_mean_size": 3.8}, "PBEsol against r²SCAN": {"on_each_member's_sign": {"agree": 3, "disagree": 0}, "on_each_pair's_order": {"agree": 3, "disagree": 0}, "mean_difference": -0.0767, "mean_absolute_difference_as_percent_of_the_mean_size": 9.1, "mean_absolute_difference_in_changes_between_members_as_percent_of_their_mean_size": 2.5}}}, {"quantity": "O 1s binding energy from the clean face's vacuum level, in eV", "methods_and_checks": ["Plane-wave PAW DFT in VASP 6.6.1, as the difference of total energies with and without a core hole, corrected on a surface for the hole's periodic images. Each functional takes the same structure, which r²SCAN+rVV10 in our DFT code relaxed, mostly from a learned potential's proposal. Each element's binding energies are tied to one measured line, so the functionals' agreement on their size shows little, and it's their changes between members that test them. The runs have a frozen core, and on our test molecules r²SCAN's 2p shifts of Al, Si, P and S were on average 6 to 7% larger than all-electron PySCF's, by up to 0.6 eV, and some metals' were off by as large a share or more. A small shift whose initial- and final-state parts nearly cancel can be off by a larger one. A member with unlike atoms of an element gives the sort that its note names. Unless the quantity names an element, that atom can be of another element from one member to the next, as the one that binds comes first. Outside metals each face has its own zero, its vacuum level, so a change of binding energy between faces includes that of their potentials, and spectra wouldn't show it as it stands. Members can differ in their site and coverage, and their own records have the known errors."], "members": [{"member": "bare monoclinic HfO₂(-111)", "note": "1s of O in SiMe3(OMe), bonded to C and Si, and to Hf of the surface; its sort is unchecked against measurements", "r²SCAN": 538.28, "HSE06": 538.27, "PBEsol": 538.32}, {"member": "fluorinated monoclinic HfO₂(-111), with 18.3 F per nm²", "note": "1s of O in SiMe3(OMe), bonded to C and Si, and to Hf of the surface; its sort is unchecked against measurements", "r²SCAN": 540.15, "HSE06": 540.19, "PBEsol": 540.12}, {"member": "hydroxylated monoclinic HfO₂(-111), with 2.3 terminal OH and 2.3 bridging OH per nm²", "note": "1s of O in SiMe3(OMe), bonded to C and Si, and to Hf of the surface; its sort is unchecked against measurements", "r²SCAN": 538.13, "HSE06": 538.11, "PBEsol": 538.15}], "agreement": {"margin": 0.1, "all methods": {"on_each_member's_sign": {"agree": 3, "disagree": 0}, "on_each_pair's_order": {"agree": 3, "disagree": 0}}, "HSE06 against r²SCAN": {"on_each_member's_sign": {"agree": 3, "disagree": 0}, "on_each_pair's_order": {"agree": 3, "disagree": 0}, "mean_difference": 0.00333, "mean_absolute_difference_as_percent_of_the_mean_size": 0.0, "mean_absolute_difference_in_changes_between_members_as_percent_of_their_mean_size": 3.0}, "PBEsol against r²SCAN": {"on_each_member's_sign": {"agree": 3, "disagree": 0}, "on_each_pair's_order": {"agree": 3, "disagree": 0}, "mean_difference": 0.01, "mean_absolute_difference_as_percent_of_the_mean_size": 0.0, "mean_absolute_difference_in_changes_between_members_as_percent_of_their_mean_size": 3.5}}}, {"quantity": "shift from free SiMe3(OMe)'s O bonded to C and Si, in eV", "methods_and_checks": ["Plane-wave PAW DFT in VASP 6.6.1, as the difference of total energies with and without a core hole, corrected on a surface for the hole's periodic images. Each functional takes the same structure, which r²SCAN+rVV10 in our DFT code relaxed, mostly from a learned potential's proposal. Each element's binding energies are tied to one measured line, so the functionals' agreement on their size shows little, and it's their changes between members that test them. The runs have a frozen core, and on our test molecules r²SCAN's 2p shifts of Al, Si, P and S were on average 6 to 7% larger than all-electron PySCF's, by up to 0.6 eV, and some metals' were off by as large a share or more. A small shift whose initial- and final-state parts nearly cancel can be off by a larger one. A member with unlike atoms of an element gives the sort that its note names. Unless the quantity names an element, that atom can be of another element from one member to the next, as the one that binds comes first. Outside metals each face has its own zero, its vacuum level, so a change of binding energy between faces includes that of their potentials, and spectra wouldn't show it as it stands. Members can differ in their site and coverage, and their own records have the known errors."], "members": [{"member": "bare monoclinic HfO₂(-111)", "note": "1s of O in SiMe3(OMe), bonded to C and Si, and to Hf of the surface; counted from free SiMe3(OMe)'s O bonded to C and Si; its sort is unchecked against measurements", "r²SCAN": 0.7, "HSE06": 0.72, "PBEsol": 0.64}, {"member": "fluorinated monoclinic HfO₂(-111), with 18.3 F per nm²", "note": "1s of O in SiMe3(OMe), bonded to C and Si, and to Hf of the surface; counted from free SiMe3(OMe)'s O bonded to C and Si; its sort is unchecked against measurements", "r²SCAN": 2.57, "HSE06": 2.64, "PBEsol": 2.44}, {"member": "hydroxylated monoclinic HfO₂(-111), with 2.3 terminal OH and 2.3 bridging OH per nm²", "note": "1s of O in SiMe3(OMe), bonded to C and Si, and to Hf of the surface; counted from free SiMe3(OMe)'s O bonded to C and Si; its sort is unchecked against measurements", "r²SCAN": 0.55, "HSE06": 0.56, "PBEsol": 0.47}], "agreement": {"margin": 0.1, "all methods": {"on_each_member's_sign": {"agree": 3, "disagree": 0}, "on_each_pair's_order": {"agree": 3, "disagree": 0}}, "HSE06 against r²SCAN": {"on_each_member's_sign": {"agree": 3, "disagree": 0}, "on_each_pair's_order": {"agree": 3, "disagree": 0}, "mean_difference": 0.0333, "mean_absolute_difference_as_percent_of_the_mean_size": 2.6, "mean_absolute_difference_in_changes_between_members_as_percent_of_their_mean_size": 3.0}, "PBEsol against r²SCAN": {"on_each_member's_sign": {"agree": 3, "disagree": 0}, "on_each_pair's_order": {"agree": 3, "disagree": 0}, "mean_difference": -0.09, "mean_absolute_difference_as_percent_of_the_mean_size": 7.1, "mean_absolute_difference_in_changes_between_members_as_percent_of_their_mean_size": 3.5}}}, {"quantity": "C 1s binding energy from the clean face's vacuum level, in eV", "methods_and_checks": ["Plane-wave PAW DFT in VASP 6.6.1, as the difference of total energies with and without a core hole, corrected on a surface for the hole's periodic images. Each functional takes the same structure, which r²SCAN+rVV10 in our DFT code relaxed, mostly from a learned potential's proposal. Each element's binding energies are tied to one measured line, so the functionals' agreement on their size shows little, and it's their changes between members that test them. The runs have a frozen core, and on our test molecules r²SCAN's 2p shifts of Al, Si, P and S were on average 6 to 7% larger than all-electron PySCF's, by up to 0.6 eV, and some metals' were off by as large a share or more. A small shift whose initial- and final-state parts nearly cancel can be off by a larger one. A member with unlike atoms of an element gives the sort that its note names. Unless the quantity names an element, that atom can be of another element from one member to the next, as the one that binds comes first. Outside metals each face has its own zero, its vacuum level, so a change of binding energy between faces includes that of their potentials, and spectra wouldn't show it as it stands. Members can differ in their site and coverage, and their own records have the known errors."], "members": [{"member": "bare monoclinic HfO₂(-111)", "note": "1s of C in SiMe3(OMe), bonded to 3 H and Si; its sort is unchecked against measurements", "r²SCAN": 290.17, "HSE06": 290.21, "PBEsol": 290.19}, {"member": "fluorinated monoclinic HfO₂(-111), with 18.3 F per nm²", "note": "1s of C in SiMe3(OMe), bonded to 3 H and O; its sort is unchecked against measurements", "r²SCAN": 293.46, "HSE06": 293.55, "PBEsol": 293.29}, {"member": "hydroxylated monoclinic HfO₂(-111), with 2.3 terminal OH and 2.3 bridging OH per nm²", "note": "1s of C in SiMe3(OMe), bonded to 3 H and Si; its sort is unchecked against measurements", "r²SCAN": 289.86, "HSE06": 289.9, "PBEsol": 289.87}]}, {"quantity": "shift from free SiMe3(OMe)'s C bonded to 3 H and Si, in eV", "methods_and_checks": ["Plane-wave PAW DFT in VASP 6.6.1, as the difference of total energies with and without a core hole, corrected on a surface for the hole's periodic images. Each functional takes the same structure, which r²SCAN+rVV10 in our DFT code relaxed, mostly from a learned potential's proposal. Each element's binding energies are tied to one measured line, so the functionals' agreement on their size shows little, and it's their changes between members that test them. The runs have a frozen core, and on our test molecules r²SCAN's 2p shifts of Al, Si, P and S were on average 6 to 7% larger than all-electron PySCF's, by up to 0.6 eV, and some metals' were off by as large a share or more. A small shift whose initial- and final-state parts nearly cancel can be off by a larger one. A member with unlike atoms of an element gives the sort that its note names. Unless the quantity names an element, that atom can be of another element from one member to the next, as the one that binds comes first. Outside metals each face has its own zero, its vacuum level, so a change of binding energy between faces includes that of their potentials, and spectra wouldn't show it as it stands. Members can differ in their site and coverage, and their own records have the known errors."], "members": [{"member": "bare monoclinic HfO₂(-111)", "note": "1s of C in SiMe3(OMe), bonded to 3 H and Si; counted from free SiMe3(OMe)'s C bonded to 3 H and Si; its sort is unchecked against measurements", "r²SCAN": 0.36, "HSE06": 0.38, "PBEsol": 0.33}, {"member": "fluorinated monoclinic HfO₂(-111), with 18.3 F per nm²", "note": "1s of C in SiMe3(OMe), bonded to 3 H and Si; counted from free SiMe3(OMe)'s C bonded to 3 H and Si; its sort is unchecked against measurements", "r²SCAN": 1.04, "HSE06": 1.09, "PBEsol": 0.96}, {"member": "hydroxylated monoclinic HfO₂(-111), with 2.3 terminal OH and 2.3 bridging OH per nm²", "note": "1s of C in SiMe3(OMe), bonded to 3 H and Si; counted from free SiMe3(OMe)'s C bonded to 3 H and Si; its sort is unchecked against measurements", "r²SCAN": 0.05, "HSE06": 0.07, "PBEsol": 0.01}], "agreement": {"margin": 0.1, "all methods": {"on_each_member's_sign": {"agree": 2, "disagree": 0, "too_close_to_tell": 1}, "on_each_pair's_order": {"agree": 3, "disagree": 0}}, "HSE06 against r²SCAN": {"on_each_member's_sign": {"agree": 2, "disagree": 0, "too_close_to_tell": 1}, "on_each_pair's_order": {"agree": 3, "disagree": 0}, "mean_difference": 0.03, "mean_absolute_difference_as_percent_of_the_mean_size": 6.2, "mean_absolute_difference_in_changes_between_members_as_percent_of_their_mean_size": 3.0}, "PBEsol against r²SCAN": {"on_each_member's_sign": {"agree": 2, "disagree": 0, "too_close_to_tell": 1}, "on_each_pair's_order": {"agree": 3, "disagree": 0}, "mean_difference": -0.05, "mean_absolute_difference_as_percent_of_the_mean_size": 10.3, "mean_absolute_difference_in_changes_between_members_as_percent_of_their_mean_size": 5.1}}}, {"quantity": "shift from free SiMe3(OMe)'s C bonded to 3 H and O, in eV", "methods_and_checks": ["Plane-wave PAW DFT in VASP 6.6.1, as the difference of total energies with and without a core hole, corrected on a surface for the hole's periodic images. Each functional takes the same structure, which r²SCAN+rVV10 in our DFT code relaxed, mostly from a learned potential's proposal. Each element's binding energies are tied to one measured line, so the functionals' agreement on their size shows little, and it's their changes between members that test them. The runs have a frozen core, and on our test molecules r²SCAN's 2p shifts of Al, Si, P and S were on average 6 to 7% larger than all-electron PySCF's, by up to 0.6 eV, and some metals' were off by as large a share or more. A small shift whose initial- and final-state parts nearly cancel can be off by a larger one. A member with unlike atoms of an element gives the sort that its note names. Unless the quantity names an element, that atom can be of another element from one member to the next, as the one that binds comes first. Outside metals each face has its own zero, its vacuum level, so a change of binding energy between faces includes that of their potentials, and spectra wouldn't show it as it stands. Members can differ in their site and coverage, and their own records have the known errors."], "members": [{"member": "bare monoclinic HfO₂(-111)", "note": "1s of C in SiMe3(OMe), bonded to 3 H and O; counted from free SiMe3(OMe)'s C bonded to 3 H and O; its sort is unchecked against measurements", "r²SCAN": -0.12, "HSE06": -0.09, "PBEsol": -0.17}, {"member": "fluorinated monoclinic HfO₂(-111), with 18.3 F per nm²", "note": "1s of C in SiMe3(OMe), bonded to 3 H and O; counted from free SiMe3(OMe)'s C bonded to 3 H and O; its sort is unchecked against measurements", "r²SCAN": 1.33, "HSE06": 1.41, "PBEsol": 1.22}, {"member": "hydroxylated monoclinic HfO₂(-111), with 2.3 terminal OH and 2.3 bridging OH per nm²", "note": "1s of C in SiMe3(OMe), bonded to 3 H and O; counted from free SiMe3(OMe)'s C bonded to 3 H and O; its sort is unchecked against measurements", "r²SCAN": -0.3, "HSE06": -0.27, "PBEsol": -0.36}], "agreement": {"margin": 0.1, "all methods": {"on_each_member's_sign": {"agree": 2, "disagree": 0, "too_close_to_tell": 1}, "on_each_pair's_order": {"agree": 3, "disagree": 0}}, "HSE06 against r²SCAN": {"on_each_member's_sign": {"agree": 2, "disagree": 0, "too_close_to_tell": 1}, "on_each_pair's_order": {"agree": 3, "disagree": 0}, "mean_difference": 0.0467, "mean_absolute_difference_as_percent_of_the_mean_size": 8.0, "mean_absolute_difference_in_changes_between_members_as_percent_of_their_mean_size": 3.1}, "PBEsol against r²SCAN": {"on_each_member's_sign": {"agree": 3, "disagree": 0}, "on_each_pair's_order": {"agree": 3, "disagree": 0}, "mean_difference": -0.0733, "mean_absolute_difference_as_percent_of_the_mean_size": 12.6, "mean_absolute_difference_in_changes_between_members_as_percent_of_their_mean_size": 3.7}}}, {"quantity": "shift from the substrate's own line, of a surface atom that the species has changed, in eV", "methods_and_checks": ["Plane-wave PAW DFT in VASP 6.6.1, as the difference of total energies with and without a core hole, corrected on a surface for the hole's periodic images. Each functional takes the same structure, which r²SCAN+rVV10 in our DFT code relaxed, mostly from a learned potential's proposal. Each element's binding energies are tied to one measured line, so the functionals' agreement on their size shows little, and it's their changes between members that test them. The runs have a frozen core, and on our test molecules r²SCAN's 2p shifts of Al, Si, P and S were on average 6 to 7% larger than all-electron PySCF's, by up to 0.6 eV, and some metals' were off by as large a share or more. A small shift whose initial- and final-state parts nearly cancel can be off by a larger one. A member with unlike atoms of an element gives the sort that its note names. Unless the quantity names an element, that atom can be of another element from one member to the next, as the one that binds comes first. Outside metals each face has its own zero, its vacuum level, so a change of binding energy between faces includes that of their potentials, and spectra wouldn't show it as it stands. Members can differ in their site and coverage, and their own records have the known errors."], "members": [{"member": "bare monoclinic HfO₂(-111)", "note": "4f7/2 of surface Hf bonded to 6 O, and to O of the species; its sort is unchecked against measurements", "r²SCAN": 0.33, "HSE06": 0.36, "PBEsol": 0.31}, {"member": "fluorinated monoclinic HfO₂(-111), with 18.3 F per nm²", "note": "4f7/2 of surface Hf bonded to 5 F and 2 O, and to O of the species; its own record has a doubt; its sort is unchecked against measurements. Its energy was slow to settle, probably as electrons drifted into a level that the hole pulls down, so every functional's value may include some or all of that transfer.", "r²SCAN": 2.02, "HSE06": 2.11, "PBEsol": 1.91}, {"member": "hydroxylated monoclinic HfO₂(-111), with 2.3 terminal OH and 2.3 bridging OH per nm²", "note": "4f7/2 of surface Hf bonded to 6 O, and to O of the species; its sort is unchecked against measurements", "r²SCAN": 0.28, "HSE06": 0.31, "PBEsol": 0.25}], "agreement": {"margin": 0.1, "all methods": {"on_each_member's_sign": {"agree": 3, "disagree": 0}, "on_each_pair's_order": {"agree": 2, "disagree": 0, "too_close_to_tell": 1}}, "HSE06 against r²SCAN": {"on_each_member's_sign": {"agree": 3, "disagree": 0}, "on_each_pair's_order": {"agree": 2, "disagree": 0, "too_close_to_tell": 1}, "mean_difference": 0.05, "mean_absolute_difference_as_percent_of_the_mean_size": 5.7, "mean_absolute_difference_in_changes_between_members_as_percent_of_their_mean_size": 3.4}, "PBEsol against r²SCAN": {"on_each_member's_sign": {"agree": 3, "disagree": 0}, "on_each_pair's_order": {"agree": 2, "disagree": 0, "too_close_to_tell": 1}, "mean_difference": -0.0533, "mean_absolute_difference_as_percent_of_the_mean_size": 6.1, "mean_absolute_difference_in_changes_between_members_as_percent_of_their_mean_size": 5.2}}}]}